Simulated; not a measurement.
{"formula": "MnCr2S4", "space_group": "Fd-3m", "property": "surface energy and band edges", "of": {"face": "(1 1 0)", "termination": "half a plane of S, with half a plane of Cr at 0.17 Å, half a plane of S at 0.32 Å and MnCrS2 at 1.95 Å beneath it as cut"}, "method": {"name": "r²SCAN on a slab, with HSE06 for the band edges that are marked so", "program": "dft"}, "notes": ["The cut isn't flat, but goes round some atoms.", "The cut breaks 11.1 Cr–S (2.42 Å) and 2.8 Mn–S (2.38 Å) bonds per nm², for the two new faces together.", "The slab is bare and stoichiometric. A learned potential (PET-OMat) chose its cut and starting positions, from which r²SCAN relaxed it, with its middle held.", "The remaining notes are on the crystal's structure and ground state.", "r²SCAN can choose the wrong magnetic order, or give one to a crystal that really has none."], "caution": "Some of these results are doubtful; see the notes after them.", "values": {"surface_energy_J_per_m2": null, "ionisation_energy_eV": null, "electron_affinity_eV": null}, "structure": {"origin_choice": 2, "cell": {"a": 10.104}, "sites": [["Mn", "8a", 0.125, 0.125, 0.125], ["Cr", "16d", 0.5, 0.5, 0.5], ["S", "32e", 0.2612, 0.2612, 0.2612]], "relaxed_in": "r²SCAN", "starting_structure": "a measured one from the Crystallography Open Database", "slab": {"atoms": 70, "thickness_A": 17.9, "surface_cell": {"a": 7.14, "b": 10.1, "gamma": 90.0}}}, "ground_state": {"method": "r²SCAN", "program": "dft", "energy_above_hull_meV_per_atom": 0, "magnetic_order": "ferrimagnetic"}, "notes_on_the_results": {"notes": ["The slab, or the cell that it's set against, may not have kept the crystal's state of spins and orbitals, since the slab has under a quarter of that cell's gap. So its figures are unreliable, and none is given as a value.", "The remaining notes are on the crystal's structure and ground state.", "Without a U, the gap in r²SCAN of a compound with moments on an open d shell can be several times too narrow."], "on_the_method": {"known_error": "None applies, since it gives no value."}}, "run_times": {"this_property": ["The learned potential PET-OMat, first guess at the structure, which DFT may not use (14 atoms): 7 s on 4 vCPUs (Intel Xeon).", "The learned potential PET-OMat, screening and relaxations of candidate slabs, 4 runs: from 1.8 min (at most 96 atoms, 1 face) to 5.6 min (at most 96 atoms, 7 faces) on 16 vCPUs (AMD EPYC), summing to 13 min.", "r²SCAN single point, 24 runs (spin-polarised): from 26 s (42 atoms, 9 k-points, cell with vacuum) to 8.1 min (70 atoms, 48 k-points, cell with vacuum) on 16 vCPUs (AMD EPYC), summing to 64 min.", "r²SCAN single point, 5 runs (spin-polarised): from 22 s (14 atoms, 45 k-points) to 68 s (14 atoms, 120 k-points) on 4 vCPUs (AMD EPYC), summing to 3.4 min.", "r²SCAN single point (84 atoms, 40 k-points, spin-polarised, cell with vacuum): 4.7 min on 32 vCPUs (AMD EPYC).", "r²SCAN relaxation in a fixed cell, 10 runs (spin-polarised, cell with vacuum): from 63 s (42 atoms, 6 k-points, 5 steps) to 8.9 min (84 atoms, 18 k-points, 7 steps) on 16 vCPUs (AMD EPYC), summing to 41 min.", "r²SCAN single point with band energies, 2 runs (bands at 14 k-points, spin-polarised, cell with vacuum): 3.7 min (70 atoms, 12 k-points) and 11 min (112 atoms, 8 k-points) on 16 vCPUs (AMD EPYC).", "r²SCAN single point with band energies (14 atoms, 3×3×3 k-mesh, bands at 1 k-point, spin-polarised): 8 s on 4 vCPUs (AMD EPYC).", "HSE06 single point with band energies (14 atoms, 3×3×3 k-mesh, bands at 3 k-points, spin-polarised): 69 s on 16 vCPUs (AMD EPYC).", "HSE06 single point, 2 runs (6 k-points, spin-polarised, cell with vacuum): 1.8 h (56 atoms) and 4.6 h (84 atoms) on 32 vCPUs.", "HSE06 single point, 2 runs (42 atoms, 6 k-points, spin-polarised, cell with vacuum): 68 to 76 min each on 16 vCPUs (AMD EPYC).", "Together these used 282 vCPU-hours.", "These runs were for 6 cuts of its faces together."]}}